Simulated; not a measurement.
{"formula": "In2S3", "space_group": "R-3", "property": "effective masses", "method": {"name": "r²SCAN without spin–orbit coupling or phonons, as the bare bands' conductivity masses, averaged over each edge's carriers at 300 K", "program": "The DFT code and BoltzTraP2 26.3.1", "known_error": "In our tests against HSE06 with spin–orbit coupling, r²SCAN's mean masses were 8% off for the electrons of 12 semiconductors and 13% off for the holes of nine, which were mostly too light."}, "notes": ["A carrier's mass is the harmonic mean over directions.", "The distance to the next band is the least at one k-point, among the states within 0.1 eV of the edge.", "Coordinates of k are in the reciprocal axes of the conventional cell."], "structure": {"cell": {"a": 6.56, "c": 18.599}, "sites": [["In", "3a", 0, 0, 0], ["In", "3b", 0, 0, 0.5], ["In", "6c", 0, 0, 0.1847], ["S", "18f", 0.0136, 0.3612, 0.7557]], "relaxed_in": "r²SCAN", "starting_structure": "a calculated one from the Open Quantum Materials Database"}, "values": {"electron_mass_mₑ": 0.15, "electron_density_of_states_mass_mₑ": 0.14, "effective_density_of_conduction_states_at_300_K_per_cm3": 1.4e+18, "conduction_bottom_at": "Γ", "distance_to_the_next_conduction_band_eV": 2.14, "hole_mass_mₑ": 1.0, "hole_masses_by_direction_mₑ": {"in the ab plane": 0.78, "along c": 2.9}, "hole_density_of_states_mass_mₑ": 4.8, "effective_density_of_valence_states_at_300_K_per_cm3": 2.6e+20, "valence_top_at": "near k = (0.17, 0.15, 0.09)", "distance_to_the_next_valence_band_eV": 0.1}, "ground_state": {"method": "r²SCAN", "program": "dft", "energy_above_hull_meV_per_atom": 43, "magnetic_order": "none"}, "notes_on_the_results": {"notes": ["The remaining notes are on the crystal's structure and ground state.", "The crystal lies 43 meV per atom above another structure of this formula, a measured one (COD 4000813) in space group I4_1/amd.", "At its size, the gap in r²SCAN is typically 20 to 40% too narrow, by our tests, and can be under half the real one."]}, "run_times": {"this_property": ["r²SCAN single point with band energies, 2 runs (10 atoms, 50 k-points): 5 s (bands at 1 k-point) and 11 s (bands at 43 k-points) on 4 vCPUs (AMD EPYC).", "r²SCAN single point with band energies, 5 runs (10 atoms, 50 k-points): from 8 s (bands at 269 k-points) to 15 s (bands at 320 k-points) on 16 vCPUs (AMD EPYC), summing to 53 s.", "BoltzTraP2, band interpolation and Boltzmann transport (10 atoms, 5 bands, 812 irreducible k-points): 31 s on 4 vCPUs (AMD EPYC).", "Together these used 17 vCPU-minutes."]}}